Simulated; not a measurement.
{"formula": "Sc4Pt3Au", "space_group": "R-3m", "property": "Mössbauer parameters", "of": {"nucleus": "197Au"}, "method": {"name": "r²SCAN", "program": "dft", "known_error": "Those of linear gold(I) were 11 to 38% too small, and those of square-planar gold(III) up to 1.9 mm/s off, most of all where the measured one is near zero."}, "notes": ["Spin–orbit coupling is left out, which can move the gradients at and beside Pt and Au. In our tests it moved some heavy elements' by next to nothing, and Bi's in Bi₂Se₃ by over half.", "The line was fitted to shifts from −1.47 to +2.45 mm/s, so one outside that range may be further off."], "values": {"sites": {"Au": {"isomer_shift_mm_per_s": null, "quadrupole_splitting_mm_per_s": -0.05, "Vzz_1e21_V_per_m2": -0.47, "asymmetry": 0, "Vzz_axis": "along c (towards a neighbouring Sc)"}}}, "structure": {"cell": {"a": 4.676, "c": 22.968}, "sites": [["Sc", "6c", 0, 0, 0.1231], ["Sc", "6c", 0, 0, 0.3735], ["Pt", "3a", 0, 0, 0], ["Pt", "6c", 0, 0, 0.2513], ["Au", "3b", 0, 0, 0.5]], "relaxed_in": "r²SCAN", "starting_structure": "a calculated one from the Alexandria database"}, "ground_state": {"method": "r²SCAN", "program": "dft", "energy_above_hull_meV_per_atom": 13, "magnetic_order": "none"}, "notes_on_the_results": {"notes": ["The parameters are for atoms at rest. Velocities are for the γ ray of 77.3 keV. The splitting has the sign of eQVzz, for the ground level's tabulated quadrupole moment Q of +547 mb (Stone, IAEA, INDC(NDS)-0833, 2021).", "At Au the isomer shift comes out as +6.01 mm/s.", "By Löwdin's projections in the DFT code, Au's d orbitals hold 9.60 electrons, and dxy + dx²−y² − (dxz + dyz)/2 − dz² is 0.00, with z along the axis of Vzz. These counts move charge from anions to cations, so they compare only between sites with like neighbours, and to about 0.03 electron. A positive imbalance makes Vzz more positive, but uneven p orbitals, which aren't counted, often outweigh it.", "The isomer shift is against a source in Pt, from the density at the nucleus by a straight line that is fitted to the measured shifts of 12 sites. It misses those by nearly a fifth of their range, so the shift isn't given as a value."]}, "run_times": {"this_property": ["r²SCAN single point with electric field gradients (8 atoms, 2,916 k-points): 38 s on 4 vCPUs (Intel Xeon).", "r²SCAN single point with electric field gradients on a coarser k-mesh as a check (8 atoms, 1,372 k-points): 40 s on 4 vCPUs (Intel Xeon).", "r²SCAN single point (8 atoms, 784 k-points): 23 s on 4 vCPUs (AMD EPYC).", "Together these used 6.7 vCPU-minutes."]}}